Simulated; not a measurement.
{"material": "Ni on AlGaSb₂(001)", "family": "semiconductors under one contact", "design": {"semiconductor": "AlGaSb2", "face": "(001)", "contact": "Ni"}, "name": "Ni on AlGaSb₂(001)", "semiconductor": "AlGaSb2", "semiconductor_face": "(001)", "contact": "Ni", "contact_structure": "fcc", "contact_space_group": "Fm-3m", "spin": "collinear, started from parallel moments", "terminating_element": null, "segregated_element": null, "method": "Periodic cells of alternating semiconductor and contact, each with two interfaces and its own orientation of the contact, which takes the strain. The learned potential PET-MAD chose each cell's endings and arrangement. Our DFT code then relaxed all but the semiconductor's middle in r²SCAN (PAW, 480 eV). A barrier joins r²SCAN's Fermi level to the bulk's HSE06 band edges through the electrostatic potential in that middle, with spin–orbit coupling in the valence edge. It and the interface energy are means of the cell's two interfaces. The interface energy is against the bulk semiconductor and the strained contact, whose strain energy is r²SCAN's, at the chemical potentials given, which are in the middle of any range that is left free, and against the pure element for any added atoms. What any stress in that crystal adds to their difference is taken out. The comparison with measurements doesn't test that strain energy. The interface energy with no reservoir has each cell at the potentials that favour it least, of those that the two crystals allow with the difference between the two mixed elements held as given. A relaxation has settled once its forces are under 0.12 eV/Å and the next step promises under 0.03 eV, or once they are under 0.35 eV/Å and two steps have gained under 0.03 eV.", "check_against_measurements": {"summary": "The calculated electron barriers were compared with 84 published values, for cleanly laid metals and a few silicides on 16 semiconductors, and their difference between two semiconductors under one contact was 0.42 eV off (root mean square), or 0.38 eV without two partly finished cases. Diamond, SiC, GaN and ZnO were then set aside, as their barriers had been 0.6 to 1.2 eV off in separate checks of changing the contact, and on the other eleven it was 0.30 eV off, against 0.58 eV for predicting none, with barriers that were 0.16 eV too low on average, and nearly 0.4 eV on ZnS, ZnTe and CdTe. The difference between two contacts on one III–V crystal was worse than predicting none, and so was that between two nitrides or other such compounds on Si or Ge. On Ge, counting a later comparison, six of the seven contacts that were calculated under 0.35 eV measure 0.49 to 0.60. The ordered alloys, InAs, GaSb, AlSb, AlP, BP, BAs, BeTe, CdSe, the polar faces of CdS, compound contacts on any of these but Si and Ge, hole barriers, interface energies and the effect of changing the face are unchecked.", "properties": {"electron barrier": {"bar": "missed, with an error in a change of 0.42 eV, against a bar of 0.40 and 1.50 for predicting no change, once two partly finished cases are counted", "least_change_taken_as_resolved": "0.45 eV"}}, "failed": {"a barrier's change between two contacts on one III–V crystal": "an error in a change of 0.22 eV, against a bar of 0.40 and 0.17 for predicting no change", "a barrier's change between two nitrides or other such compounds on Si or Ge": "an error in a change of 0.36 eV, against a bar of 0.40 and 0.26 for predicting no change"}}, "notes": ["every interface is clean and at 0 K; the search lets the outer 3 to 4 Å of each crystal mix, which for a reactive metal can take up most or all of the contact, as that may be only 11 Å thick", "the search is short and can miss the lowest arrangement, and the barriers have no image lowering or band bending", "the k-mesh is shifted to leave out the zone's centre, so states at a band's very edge aren't sampled; a negative barrier means that the Fermi level lies in the band, and its size is rough", "VASP supplied the band edges' small steps from the k-mesh to the true extrema, and the spin–orbit shift", "the two mixed elements' chemical potentials differ as the energies of formation of AlSb and GaSb do, or as nearly as the contact allows", "AlGaSb₂ is an ordered crystal, which stands for the alloy with equal parts", "a parent compound's calculated gap is 0.2 to 0.4 eV too narrow, so this crystal's is probably narrower than the real alloy's"], "caution": "Some of these results are doubtful; see the notes after them.", "electron_barrier_eV": 0.51, "hole_barrier_eV": 0.33, "hse06_band_gap_eV": 0.85, "interface_energy_J_per_m2": 0.52, "interface_energy_with_no_reservoir_J_per_m2": 0.57, "values_are": "means over the cells", "cells_without_a_result": 0, "barrier_standard_error_eV": 0.07, "barrier_standard_error_is": "from the 0.14 eV by which such a contact's cells usually scatter", "chemical_potentials_against_the_elements_eV": {"Al": -0.3, "Ga": -0.23, "Sb": -0.23, "Ni": 0.0}, "cells": [{"contact_face": "(100)", "contact_strains_percent": [-1.7, -1.7], "area_angstrom2": 76.0, "formula": "Al20Ga20Ni100Sb36", "electron_barrier_eV": 0.61, "hole_barrier_eV": 0.24, "interface_energy_J_per_m2": 0.43, "k_mesh": [4, 4, 1], "largest_force_eV_per_angstrom": 0.04, "relaxation_settled": true, "thickest_mixed_layer_angstrom": 2.2, "contact_atoms": 100, "contact_atoms_over_3.6_angstrom_from_the_semiconductors": 47, "structure_from_the_learned_potential": {"lattice_angstrom": [[8.716, 0.0, 0.0], [0.0, 8.716, 0.0], [3.238, -0.996, 40.624]], "species": ["Ni", "Ni", "Ni", "Ni", "Ni", "Ni", "Ni", "Ni", "Ni", "Ni", "Ni", "Ni", "Ni", "Ni", "Ni", "Ga", "Ni", "Al", "Ga", "Ni", "Ni", "Ni", "Ni", "Ni", "Ni", "Ni", "Ni", "Ga", "Ni", "Sb", "Al", "Al", "Sb", "Sb", "Sb", "Al", "Ga", "Sb", "Sb", "Sb", "Sb", "Ga", "Ga", "Ga", "Ga", "Sb", "Sb", "Sb", "Sb", "Al", "Al", "Al", "Al", "Sb", "Sb", "Sb", "Sb", "Ga", "Ga", "Ga", "Ga", "Sb", "Sb", "Sb", "Sb", "Al", "Al", "Al", "Al", "Sb", "Sb", "Sb", "Sb", "Ga", "Ga", "Ga", "Ga", "Sb", "Sb", "Sb", "Sb", "Al", "Al", "Al", "Al", "Sb", "Sb", "Sb", "Sb", "Ga", "Ga", "Sb", "Sb", "Ni", "Ga", "Sb", "Ni", "Ni", "Ga", "Sb", "Ni", "Ni", "Ni", "Ni", "Ni", "Al", "Ni", "Al", "Al", "Al", "Ni", "Ni", "Ni", "Ni", "Ni", "Ni", "Ni", "Ni", "Ni", "Ni", "Ni", "Ni", "Ni", "Ni", "Ni", "Ni", "Ni", "Ni", "Ni", "Ni", "Ni", "Ni", "Ni", "Ni", "Ni", "Ni", "Ni", "Ni", "Ni", "Ni", "Ni", "Ni", "Ni", "Ni", "Ni", "Ni", "Ni", "Ni", "Ni", "Ni", "Ni", "Ni", "Ni", "Ni", "Ni", "Ni", "Ni", "Ni", "Ni", "Ni", "Ni", "Ni", "Ni", "Ni", "Ni", "Ni", "Ni", "Ni", "Ni", "Ni", "Ni", "Ni", "Ni", "Ni", "Ni", "Ni"], "cartesian_positions_angstrom": [[6.806, 8.086, -16.298], [0.744, 3.418, -16.295], [2.797, 2.048, -16.291], [8.152, 1.368, -16.296], [1.447, 8.742, -16.275], [2.111, 5.415, -16.258], [7.463, 4.723, -16.262], [6.139, 2.713, -16.264], [0.135, 6.746, -16.255], [4.167, 4.101, -16.249], [4.776, 0.687, -16.249], [5.458, 6.076, -16.235], [3.45, 7.399, -16.207], [2.45, 3.733, -14.612], [6.474, 0.927, -14.574], [7.222, 6.513, -14.556], [7.779, 2.978, -14.515], [4.464, 2.477, -14.513], [1.111, 1.832, -14.515], [3.031, 0.403, -14.453], [1.738, 7.012, -14.456], [5.115, 7.7, -14.394], [8.613, 8.51, -14.385], [0.334, 5.004, -14.375], [3.839, 5.686, -14.379], [5.873, 4.47, -14.319], [6.197, 2.354, -12.798], [4.514, 0.67, -12.612], [3.316, 7.359, -12.638], [2.113, 5.063, -12.588], [1.503, 8.784, -12.519], [5.414, 6.269, -12.444], [7.499, 4.419, -12.278], [7.288, 8.642, -12.24], [1.929, 2.301, -10.863], [6.428, 2.187, -10.568], [2.204, 6.942, -10.506], [4.592, 6.476, -9.466], [8.529, 6.616, -9.41], [4.217, 2.106, -9.084], [8.567, 2.22, -8.956], [0.008, -0.13, -7.673], [0.02, 4.578, -7.692], [4.364, -0.188, -7.712], [4.337, 4.434, -7.716], [6.537, 8.716, -6.152], [6.537, 4.358, -6.152], [2.179, 0.0, -6.152], [2.179, 4.358, -6.152], [6.537, 6.537, -4.608], [6.537, 2.179, -4.608], [2.179, 6.537, -4.608], [2.179, 2.179, -4.608], [8.716, 6.537, -3.064], [0.0, 2.179, -3.064], [4.358, 6.537, -3.064], [4.358, 2.179, -3.064], [0.0, 0.0, -1.532], [0.0, 4.358, -1.532], [4.358, 0.0, -1.532], [4.358, 4.358, -1.532], [6.537, 8.716, 0.0], [6.537, 4.358, 0.0], [2.179, 0.0, 0.0], [2.179, 4.358, 0.0], [6.537, 6.537, 1.544], [6.537, 2.179, 1.544], [2.179, 6.537, 1.544], [2.179, 2.179, 1.544], [8.716, 6.537, 3.088], [0.0, 2.179, 3.088], [4.358, 6.537, 3.088], [4.358, 2.179, 3.088], [0.0, 0.0, 4.62], [0.0, 4.358, 4.62], [4.358, 0.0, 4.62], [4.358, 4.358, 4.62], [6.537, 8.716, 6.152], [6.537, 4.358, 6.152], [2.179, 0.0, 6.152], [2.179, 4.358, 6.152], [6.549, 6.566, 7.664], [6.47, 2.156, 7.734], [2.213, 6.548, 7.672], [2.204, 2.14, 7.755], [0.03, 7.109, 9.118], [4.388, 6.792, 9.227], [4.335, 1.818, 9.325], [8.673, 2.048, 9.367], [0.255, 4.62, 9.84], [4.489, 4.28, 10.024], [6.86, 4.218, 11.605], [6.453, 7.964, 11.676], [8.554, 6.253, 11.69], [0.754, 8.587, 11.68], [2.212, 4.793, 11.755], [4.7, 5.908, 11.786], [7.843, 1.6, 11.853], [3.046, 7.662, 12.037], [3.474, 1.55, 13.325], [6.701, 6.221, 13.579], [4.748, 7.832, 13.656], [8.051, 8.39, 13.676], [1.324, 7.122, 13.699], [7.293, 3.178, 13.796], [0.564, 1.782, 13.794], [3.294, 5.807, 13.814], [6.163, 1.14, 13.822], [0.107, 5.06, 13.84], [5.159, 4.351, 13.875], [2.129, 3.632, 13.883], [6.38, 8.066, 15.504], [3.001, 7.479, 15.508], [8.354, 6.76, 15.511], [5.011, 6.125, 15.52], [0.982, 0.023, 15.515], [4.382, 0.709, 15.535], [7.007, 4.76, 15.577], [2.333, 1.986, 15.584], [0.332, 3.405, 15.584], [5.665, 2.734, 15.593], [1.692, 5.444, 15.587], [7.711, 1.392, 15.591], [3.66, 4.064, 15.655], [6.026, 1.036, 17.323], [7.367, 3.07, 17.324], [5.348, 4.426, 17.337], [6.688, 6.427, 17.307], [8.031, 8.423, 17.311], [0.667, 1.703, 17.334], [1.985, 3.732, 17.341], [8.704, 5.101, 17.317], [1.325, 7.098, 17.308], [2.669, 0.362, 17.316], [4.014, 2.375, 17.335], [3.35, 5.783, 17.33], [4.687, 7.771, 17.308], [7.697, 1.388, 19.081], [0.319, 3.402, 19.079], [7.03, 4.746, 19.076], [8.368, 6.755, 19.08], [0.991, 0.041, 19.085], [2.335, 2.053, 19.085], [3.675, 4.076, 19.077], [1.662, 5.419, 19.08], [3.005, 7.426, 19.086], [4.349, 0.714, 19.086], [5.689, 2.728, 19.079], [5.021, 6.094, 19.085], [6.362, 8.097, 19.082], [0.654, 1.728, 20.836], [1.999, 3.739, 20.834], [8.704, 5.075, 20.839], [1.324, 7.082, 20.846], [2.668, 0.379, 20.838], [4.014, 2.397, 20.836], [5.354, 4.408, 20.833], [3.341, 5.749, 20.837], [4.688, 7.76, 20.843], [6.027, 1.057, 20.85], [7.363, 3.068, 20.84], [6.698, 6.419, 20.833], [8.032, 8.429, 20.841], [2.333, 2.061, 22.579], [3.674, 4.084, 22.591], [1.664, 5.405, 22.607], [3.009, 7.415, 22.594], [4.346, 0.719, 22.591], [5.693, 2.742, 22.608], [7.026, 4.748, 22.598], [5.035, 6.081, 22.593], [6.366, 8.087, 22.608], [7.706, 1.397, 22.605], [0.324, 3.408, 22.604], [8.359, 6.739, 22.606], [0.98, 0.049, 22.588]]}, "structure_relaxed_in_r2scan": {"lattice_angstrom": [[8.716, 0.0, 0.0], [0.0, 8.716, 0.0], [3.239, -0.989, 40.707]], "species": ["Ni", "Ni", "Ni", "Ni", "Ni", "Ni", "Ni", "Ni", "Ni", "Ni", "Ni", "Ni", "Ni", "Ni", "Ni", "Ga", "Ni", "Al", "Ga", "Ni", "Ni", "Ni", "Ni", "Ni", "Ni", "Ni", "Ni", "Ga", "Ni", "Sb", "Al", "Al", "Sb", "Sb", "Sb", "Al", "Ga", "Sb", "Sb", "Sb", "Sb", "Ga", "Ga", "Ga", "Ga", "Sb", "Sb", "Sb", "Sb", "Al", "Al", "Al", "Al", "Sb", "Sb", "Sb", "Sb", "Ga", "Ga", "Ga", "Ga", "Sb", "Sb", "Sb", "Sb", "Al", "Al", "Al", "Al", "Sb", "Sb", "Sb", "Sb", "Ga", "Ga", "Ga", "Ga", "Sb", "Sb", "Sb", "Sb", "Al", "Al", "Al", "Al", "Sb", "Sb", "Sb", "Sb", "Ga", "Ga", "Sb", "Sb", "Ni", "Ga", "Sb", "Ni", "Ni", "Ga", "Sb", "Ni", "Ni", "Ni", "Ni", "Ni", "Al", "Ni", "Al", "Al", "Al", "Ni", "Ni", "Ni", "Ni", "Ni", "Ni", "Ni", "Ni", "Ni", "Ni", "Ni", "Ni", "Ni", "Ni", "Ni", "Ni", "Ni", "Ni", "Ni", "Ni", "Ni", "Ni", "Ni", "Ni", "Ni", "Ni", "Ni", "Ni", "Ni", "Ni", "Ni", "Ni", "Ni", "Ni", "Ni", "Ni", "Ni", "Ni", "Ni", "Ni", "Ni", "Ni", "Ni", "Ni", "Ni", "Ni", "Ni", "Ni", "Ni", "Ni", "Ni", "Ni", "Ni", "Ni", "Ni", "Ni", "Ni", "Ni", "Ni", "Ni", "Ni", "Ni", "Ni", "Ni", "Ni", "Ni"], "cartesian_positions_angstrom": [[6.803, 8.082, -16.321], [0.748, 3.406, -16.336], [2.796, 2.048, -16.327], [8.15, 1.369, -16.338], [1.442, 8.738, -16.312], [2.103, 5.408, -16.292], [7.471, 4.714, -16.292], [6.133, 2.712, -16.314], [0.123, 6.739, -16.297], [4.159, 4.086, -16.281], [4.767, 0.687, -16.298], [5.465, 6.061, -16.274], [3.453, 7.394, -16.244], [2.439, 3.737, -14.622], [6.46, 0.955, -14.608], [7.229, 6.517, -14.536], [7.78, 2.952, -14.549], [4.456, 2.476, -14.488], [1.128, 1.825, -14.501], [3.034, 0.388, -14.476], [1.742, 7.022, -14.502], [5.111, 7.704, -14.429], [8.603, 8.519, -14.395], [0.331, 4.998, -14.392], [3.834, 5.679, -14.425], [5.882, 4.45, -14.353], [6.194, 2.33, -12.779], [4.507, 0.645, -12.614], [3.319, 7.336, -12.648], [2.101, 5.074, -12.598], [1.504, 8.772, -12.509], [5.414, 6.268, -12.44], [7.458, 4.421, -12.288], [7.277, 8.643, -12.263], [1.956, 2.288, -10.865], [6.446, 2.191, -10.541], [2.192, 6.978, -10.488], [4.595, 6.493, -9.454], [8.506, 6.608, -9.406], [4.232, 2.13, -9.061], [8.59, 2.22, -8.942], [0.008, -0.14, -7.664], [0.02, 4.583, -7.678], [4.364, -0.178, -7.702], [4.338, 4.463, -7.701], [6.537, 8.716, -6.152], [6.537, 4.358, -6.152], [2.179, 0.0, -6.152], [2.179, 4.358, -6.152], [6.537, 6.537, -4.608], [6.537, 2.179, -4.608], [2.179, 6.537, -4.608], [2.179, 2.179, -4.608], [8.716, 6.537, -3.064], [0.0, 2.179, -3.064], [4.358, 6.537, -3.064], [4.358, 2.179, -3.064], [0.0, 0.0, -1.532], [0.0, 4.358, -1.532], [4.358, 0.0, -1.532], [4.358, 4.358, -1.532], [6.537, 8.716, 0.0], [6.537, 4.358, 0.0], [2.179, 0.0, 0.0], [2.179, 4.358, 0.0], [6.537, 6.537, 1.544], [6.537, 2.179, 1.544], [2.179, 6.537, 1.544], [2.179, 2.179, 1.544], [8.716, 6.537, 3.088], [0.0, 2.179, 3.088], [4.358, 6.537, 3.088], [4.358, 2.179, 3.088], [0.0, 0.0, 4.62], [0.0, 4.358, 4.62], [4.358, 0.0, 4.62], [4.358, 4.358, 4.62], [6.537, 8.716, 6.152], [6.537, 4.358, 6.152], [2.179, 0.0, 6.152], [2.179, 4.358, 6.152], [6.538, 6.561, 7.671], [6.465, 2.163, 7.74], [2.213, 6.546, 7.677], [2.224, 2.141, 7.749], [0.022, 7.144, 9.112], [4.378, 6.856, 9.225], [4.336, 1.81, 9.358], [8.692, 2.038, 9.352], [0.22, 4.625, 9.797], [4.467, 4.308, 9.996], [6.837, 4.203, 11.578], [6.464, 7.953, 11.678], [8.567, 6.258, 11.645], [0.748, 8.57, 11.702], [2.193, 4.837, 11.744], [4.675, 5.976, 11.74], [7.831, 1.587, 11.828], [3.047, 7.702, 12.078], [3.506, 1.576, 13.296], [6.696, 6.205, 13.562], [4.752, 7.854, 13.68], [8.059, 8.392, 13.691], [1.315, 7.081, 13.7], [7.275, 3.177, 13.772], [0.548, 1.798, 13.758], [3.323, 5.805, 13.824], [6.171, 1.139, 13.79], [0.096, 5.025, 13.779], [5.143, 4.322, 13.811], [2.143, 3.626, 13.853], [6.378, 8.069, 15.523], [2.994, 7.467, 15.512], [8.353, 6.751, 15.508], [5.032, 6.113, 15.526], [0.983, 0.033, 15.53], [4.373, 0.709, 15.563], [7.009, 4.75, 15.576], [2.331, 1.995, 15.584], [0.333, 3.408, 15.583], [5.654, 2.736, 15.596], [1.691, 5.433, 15.577], [7.705, 1.393, 15.6], [3.67, 4.069, 15.656], [6.023, 1.036, 17.335], [7.374, 3.071, 17.325], [5.355, 4.421, 17.35], [6.694, 6.42, 17.312], [8.033, 8.423, 17.32], [0.673, 1.704, 17.34], [1.982, 3.737, 17.341], [8.708, 5.102, 17.323], [1.325, 7.091, 17.306], [2.67, 0.366, 17.33], [4.01, 2.385, 17.337], [3.355, 5.774, 17.325], [4.681, 7.765, 17.313], [7.699, 1.387, 19.088], [0.32, 3.403, 19.095], [7.033, 4.744, 19.092], [8.37, 6.754, 19.095], [0.999, 0.042, 19.094], [2.334, 2.06, 19.098], [3.68, 4.077, 19.09], [1.662, 5.417, 19.086], [3.004, 7.418, 19.096], [4.344, 0.71, 19.097], [5.689, 2.726, 19.089], [5.021, 6.093, 19.093], [6.366, 8.092, 19.096], [0.655, 1.728, 20.867], [2.003, 3.738, 20.86], [8.702, 5.078, 20.876], [1.331, 7.083, 20.876], [2.67, 0.38, 20.872], [4.013, 2.396, 20.868], [5.356, 4.411, 20.871], [3.339, 5.747, 20.864], [4.687, 7.756, 20.869], [6.022, 1.058, 20.875], [7.364, 3.065, 20.863], [6.694, 6.421, 20.866], [8.039, 8.426, 20.866], [2.334, 2.069, 22.622], [3.676, 4.086, 22.635], [1.665, 5.402, 22.644], [3.004, 7.409, 22.645], [4.342, 0.712, 22.63], [5.696, 2.738, 22.648], [7.023, 4.748, 22.642], [5.034, 6.083, 22.636], [6.364, 8.092, 22.644], [7.708, 1.395, 22.637], [0.32, 3.409, 22.646], [8.363, 6.738, 22.652], [0.981, 0.049, 22.628]]}}, {"contact_face": "(111)", "contact_strains_percent": [0.3, -3.5], "area_angstrom2": 76.0, "formula": "Al19Ga20Ni97Sb36", "electron_barrier_eV": 0.52, "hole_barrier_eV": 0.32, "interface_energy_J_per_m2": 0.43, "rough_electron_barriers_at_the_semiconductors_upper_and_lower_faces_from_the_field_in_its_middle_eV": [0.6, 0.45], "k_mesh": [4, 4, 1], "largest_force_eV_per_angstrom": 0.048, "relaxation_settled": true, "thickest_mixed_layer_angstrom": 2.3, "contact_atoms": 97, "contact_atoms_over_3.6_angstrom_from_the_semiconductors": 45, "structure_from_the_learned_potential": {"lattice_angstrom": [[8.716, 0.0, 0.0], [0.0, 8.716, 0.0], [0.41, 2.398, 39.782]], "species": ["Ni", "Ni", "Ni", "Ni", "Ni", "Ni", "Ni", "Ni", "Ni", "Ni", "Ni", "Ni", "Ni", "Ni", "Ni", "Ni", "Al", "Ga", "Ga", "Ni", "Ni", "Ni", "Ni", "Ni", "Ga", "Sb", "Ni", "Ni", "Ni", "Ni", "Ni", "Ni", "Sb", "Sb", "Al", "Al", "Sb", "Ga", "Sb", "Sb", "Sb", "Sb", "Ga", "Ga", "Ga", "Ga", "Sb", "Sb", "Sb", "Sb", "Al", "Al", "Al", "Al", "Sb", "Sb", "Sb", "Sb", "Ga", "Ga", "Ga", "Ga", "Sb", "Sb", "Sb", "Sb", "Al", "Al", "Al", "Al", "Sb", "Sb", "Sb", "Sb", "Ga", "Ga", "Ga", "Ga", "Sb", "Sb", "Sb", "Sb", "Al", "Al", "Al", "Al", "Sb", "Sb", "Sb", "Sb", "Ga", "Ga", "Ga", "Sb", "Ga", "Sb", "Sb", "Sb", "Ni", "Ni", "Ni", "Ni", "Ni", "Al", "Ni", "Ni", "Al", "Ni", "Ni", "Al", "Al", "Ni", "Ni", "Ni", "Ni", "Ni", "Ni", "Ni", "Ni", "Ni", "Ni", "Ni", "Ni", "Ni", "Ni", "Ni", "Ni", "Ni", "Ni", "Ni", "Ni", "Ni", "Ni", "Ni", "Ni", "Ni", "Ni", "Ni", "Ni", "Ni", "Ni", "Ni", "Ni", "Ni", "Ni", "Ni", "Ni", "Ni", "Ni", "Ni", "Ni", "Ni", "Ni", "Ni", "Ni", "Ni", "Ni", "Ni", "Ni", "Ni", "Ni", "Ni", "Ni", "Ni", "Ni", "Ni", "Ni", "Ni", "Ni", "Ni", "Ni", "Ni"], "cartesian_positions_angstrom": [[4.647, 7.93, -15.645], [4.054, 5.65, -15.547], [2.849, 1.042, -15.479], [6.362, 6.181, -15.57], [6.964, 8.523, -15.52], [-0.005, 6.796, -15.522], [1.73, 5.08, -15.536], [5.799, 3.877, -15.458], [5.207, 1.521, -15.494], [3.455, 3.339, -15.413], [8.125, 4.446, -15.504], [1.152, 2.746, -15.43], [0.565, 0.407, -15.427], [7.529, 2.134, -15.431], [2.309, 7.463, -15.399], [5.894, 7.467, -13.641], [4.011, 8.922, -13.63], [4.835, 2.784, -13.49], [7.645, 5.74, -13.545], [5.126, 5.162, -13.428], [8.322, 8.023, -13.47], [2.496, 2.244, -13.259], [0.81, 4.195, -13.489], [6.528, 1.068, -13.391], [0.186, 1.721, -13.362], [2.711, 6.095, -13.359], [7.15, 3.448, -13.293], [1.843, 8.509, -12.764], [3.98, 3.284, -11.364], [4.574, 7.035, -11.662], [4.738, 0.946, -11.533], [0.554, 6.329, -11.809], [6.875, 8.13, -11.377], [5.999, 4.914, -11.135], [6.741, 2.25, -11.202], [2.32, 1.393, -10.992], [1.676, 4.149, -11.202], [2.156, 7.553, -10.564], [0.065, 2.14, -9.379], [4.511, 2.091, -9.198], [4.193, 6.62, -9.179], [8.564, 6.518, -9.321], [0.001, -0.022, -7.741], [0.007, 4.312, -7.745], [4.376, -0.019, -7.611], [4.335, 4.352, -7.706], [6.537, 8.716, -6.152], [6.537, 4.358, -6.152], [2.179, 0.0, -6.152], [2.179, 4.358, -6.152], [6.537, 6.537, -4.608], [6.537, 2.179, -4.608], [2.179, 6.537, -4.608], [2.179, 2.179, -4.608], [8.716, 6.537, -3.064], [0.0, 2.179, -3.064], [4.358, 6.537, -3.064], [4.358, 2.179, -3.064], [0.0, 0.0, -1.532], [0.0, 4.358, -1.532], [4.358, 0.0, -1.532], [4.358, 4.358, -1.532], [6.537, 8.716, 0.0], [6.537, 4.358, 0.0], [2.179, 0.0, 0.0], [2.179, 4.358, 0.0], [6.537, 6.537, 1.544], [6.537, 2.179, 1.544], [2.179, 6.537, 1.544], [2.179, 2.179, 1.544], [8.716, 6.537, 3.088], [0.0, 2.179, 3.088], [4.358, 6.537, 3.088], [4.358, 2.179, 3.088], [0.0, 0.0, 4.62], [0.0, 4.358, 4.62], [4.358, 0.0, 4.62], [4.358, 4.358, 4.62], [6.537, 8.716, 6.152], [6.537, 4.358, 6.152], [2.179, 0.0, 6.152], [2.179, 4.358, 6.152], [6.5, 6.528, 7.741], [6.392, 2.186, 7.616], [2.216, 6.511, 7.74], [2.31, 2.193, 7.681], [8.663, 2.14, 8.956], [4.404, 2.63, 9.271], [-0.002, 6.493, 9.269], [4.36, 6.555, 9.441], [4.5, 0.303, 10.428], [8.459, 4.186, 10.602], [0.066, 0.083, 10.603], [2.304, 0.706, 11.976], [4.363, 5.406, 12.012], [2.029, 3.84, 11.993], [6.625, 0.132, 12.138], [7.057, 3.915, 12.963], [2.99, 4.944, 14.046], [2.504, 2.51, 14.032], [5.373, 5.542, 14.094], [6.653, 1.634, 14.105], [0.621, 4.248, 14.136], [1.181, 6.58, 14.162], [8.269, 8.365, 14.176], [4.856, 3.266, 14.201], [3.711, 7.167, 14.245], [5.95, 7.868, 14.262], [7.641, 6.038, 14.257], [0.261, 1.902, 14.269], [4.331, 0.969, 14.273], [2.002, 0.092, 14.281], [2.041, 3.894, 16.139], [4.351, 4.531, 16.17], [2.623, 6.226, 16.194], [6.684, 5.044, 16.201], [6.123, 2.761, 16.197], [8.424, 3.312, 16.199], [3.801, 2.216, 16.208], [7.885, 0.988, 16.22], [0.902, 7.958, 16.231], [0.292, 5.613, 16.222], [4.997, 6.816, 16.249], [7.305, 7.381, 16.245], [1.527, 1.559, 16.241], [5.59, 0.445, 16.261], [3.275, 8.558, 16.277], [7.444, 2.32, 18.21], [5.124, 1.753, 18.231], [2.817, 1.173, 18.262], [0.491, 0.582, 18.244], [8.024, 4.638, 18.243], [5.693, 4.072, 18.216], [3.368, 3.51, 18.22], [1.055, 2.909, 18.213], [8.632, 6.962, 18.246], [6.309, 6.378, 18.253], [3.97, 5.818, 18.24], [1.639, 5.221, 18.216], [6.892, -0.013, 18.257], [4.567, 8.136, 18.261], [2.233, 7.55, 18.246], [7.033, 3.642, 20.243], [4.699, 3.075, 20.238], [2.372, 2.498, 20.248], [0.057, 1.907, 20.244], [7.63, 5.956, 20.265], [5.296, 5.382, 20.266], [2.966, 4.815, 20.259], [0.641, 4.226, 20.251], [8.207, 8.286, 20.252], [5.886, 7.693, 20.247], [3.557, 7.137, 20.269], [1.235, 6.544, 20.256], [6.456, 1.317, 20.225], [4.127, 0.75, 20.246], [1.806, 0.164, 20.26], [6.625, 4.96, 22.287], [4.29, 4.392, 22.29], [1.954, 3.816, 22.283], [8.365, 3.223, 22.287], [7.208, 7.268, 22.255], [4.88, 6.696, 22.288], [2.56, 6.132, 22.282], [0.238, 5.531, 22.289], [7.779, 0.895, 22.242], [5.454, 0.298, 22.193], [3.124, 8.484, 22.272], [0.806, 7.868, 22.257], [6.042, 2.644, 22.218], [3.691, 2.085, 22.251], [1.388, 1.491, 22.281]]}, "structure_relaxed_in_r2scan": {"lattice_angstrom": [[8.716, 0.0, 0.0], [0.0, 8.716, 0.0], [0.417, 2.413, 39.853]], "species": ["Ni", "Ni", "Ni", "Ni", "Ni", "Ni", "Ni", "Ni", "Ni", "Ni", "Ni", "Ni", "Ni", "Ni", "Ni", "Ni", "Al", "Ga", "Ga", "Ni", "Ni", "Ni", "Ni", "Ni", "Ga", "Sb", "Ni", "Ni", "Ni", "Ni", "Ni", "Ni", "Sb", "Sb", "Al", "Al", "Sb", "Ga", "Sb", "Sb", "Sb", "Sb", "Ga", "Ga", "Ga", "Ga", "Sb", "Sb", "Sb", "Sb", "Al", "Al", "Al", "Al", "Sb", "Sb", "Sb", "Sb", "Ga", "Ga", "Ga", "Ga", "Sb", "Sb", "Sb", "Sb", "Al", "Al", "Al", "Al", "Sb", "Sb", "Sb", "Sb", "Ga", "Ga", "Ga", "Ga", "Sb", "Sb", "Sb", "Sb", "Al", "Al", "Al", "Al", "Sb", "Sb", "Sb", "Sb", "Ga", "Ga", "Ga", "Sb", "Ga", "Sb", "Sb", "Sb", "Ni", "Ni", "Ni", "Ni", "Ni", "Al", "Ni", "Ni", "Al", "Ni", "Ni", "Al", "Al", "Ni", "Ni", "Ni", "Ni", "Ni", "Ni", "Ni", "Ni", "Ni", "Ni", "Ni", "Ni", "Ni", "Ni", "Ni", "Ni", "Ni", "Ni", "Ni", "Ni", "Ni", "Ni", "Ni", "Ni", "Ni", "Ni", "Ni", "Ni", "Ni", "Ni", "Ni", "Ni", "Ni", "Ni", "Ni", "Ni", "Ni", "Ni", "Ni", "Ni", "Ni", "Ni", "Ni", "Ni", "Ni", "Ni", "Ni", "Ni", "Ni", "Ni", "Ni", "Ni", "Ni", "Ni", "Ni", "Ni", "Ni", "Ni", "Ni", "Ni", "Ni"], "cartesian_positions_angstrom": [[4.658, 7.937, -15.662], [4.057, 5.656, -15.571], [2.852, 1.042, -15.519], [6.369, 6.193, -15.595], [6.971, 8.529, -15.522], [0.002, 6.809, -15.551], [1.738, 5.086, -15.559], [5.802, 3.894, -15.49], [5.211, 1.533, -15.53], [3.459, 3.342, -15.45], [8.132, 4.456, -15.536], [1.155, 2.755, -15.47], [0.572, 0.411, -15.454], [7.532, 2.145, -15.47], [2.319, 7.453, -15.452], [5.887, 7.468, -13.639], [3.997, 8.912, -13.635], [4.839, 2.779, -13.507], [7.661, 5.756, -13.538], [5.101, 5.163, -13.425], [8.317, 8.043, -13.474], [2.506, 2.242, -13.278], [0.817, 4.193, -13.49], [6.533, 1.078, -13.416], [0.188, 1.736, -13.366], [2.71, 6.124, -13.367], [7.152, 3.466, -13.31], [1.839, 8.514, -12.747], [4.05, 3.274, -11.372], [4.527, 7.042, -11.652], [4.714, 0.926, -11.555], [0.588, 6.287, -11.813], [6.841, 8.152, -11.39], [5.999, 4.956, -11.136], [6.675, 2.274, -11.214], [2.338, 1.397, -10.981], [1.73, 4.128, -11.224], [2.191, 7.54, -10.585], [0.026, 2.139, -9.379], [4.478, 2.085, -9.179], [4.168, 6.599, -9.137], [8.588, 6.506, -9.332], [0.001, -0.022, -7.742], [0.01, 4.31, -7.738], [4.375, -0.018, -7.606], [4.333, 4.331, -7.701], [6.537, 8.716, -6.152], [6.537, 4.358, -6.152], [2.179, 0.0, -6.152], [2.179, 4.358, -6.152], [6.537, 6.537, -4.608], [6.537, 2.179, -4.608], [2.179, 6.537, -4.608], [2.179, 2.179, -4.608], [8.716, 6.537, -3.064], [0.0, 2.179, -3.064], [4.358, 6.537, -3.064], [4.358, 2.179, -3.064], [0.0, 0.0, -1.532], [0.0, 4.358, -1.532], [4.358, 0.0, -1.532], [4.358, 4.358, -1.532], [6.537, 8.716, 0.0], [6.537, 4.358, 0.0], [2.179, 0.0, 0.0], [2.179, 4.358, 0.0], [6.537, 6.537, 1.544], [6.537, 2.179, 1.544], [2.179, 6.537, 1.544], [2.179, 2.179, 1.544], [8.716, 6.537, 3.088], [0.0, 2.179, 3.088], [4.358, 6.537, 3.088], [4.358, 2.179, 3.088], [0.0, 0.0, 4.62], [0.0, 4.358, 4.62], [4.358, 0.0, 4.62], [4.358, 4.358, 4.62], [6.537, 8.716, 6.152], [6.537, 4.358, 6.152], [2.179, 0.0, 6.152], [2.179, 4.358, 6.152], [6.501, 6.531, 7.746], [6.388, 2.181, 7.616], [2.226, 6.508, 7.752], [2.315, 2.197, 7.695], [8.657, 2.158, 8.959], [4.415, 2.645, 9.291], [0.0, 6.49, 9.265], [4.373, 6.553, 9.453], [4.511, 0.305, 10.443], [8.419, 4.197, 10.621], [0.066, 0.084, 10.582], [2.297, 0.713, 11.952], [4.334, 5.33, 11.971], [2.031, 3.816, 11.967], [6.638, 0.105, 12.129], [7.054, 3.912, 12.953], [2.986, 4.939, 14.057], [2.505, 2.519, 14.047], [5.37, 5.541, 14.052], [6.646, 1.634, 14.081], [0.621, 4.248, 14.112], [1.184, 6.581, 14.093], [8.266, 8.367, 14.198], [4.842, 3.267, 14.194], [3.707, 7.169, 14.191], [5.948, 7.867, 14.261], [7.634, 6.053, 14.231], [0.263, 1.9, 14.227], [4.327, 0.963, 14.23], [1.997, 0.09, 14.262], [2.029, 3.893, 16.135], [4.349, 4.513, 16.184], [2.621, 6.215, 16.196], [6.682, 5.039, 16.187], [6.108, 2.752, 16.198], [8.415, 3.306, 16.198], [3.793, 2.204, 16.207], [7.869, 0.988, 16.224], [0.889, 7.956, 16.228], [0.28, 5.618, 16.214], [4.984, 6.798, 16.243], [7.298, 7.369, 16.252], [1.509, 1.557, 16.25], [5.575, 0.426, 16.266], [3.259, 8.552, 16.279], [7.441, 2.315, 18.216], [5.123, 1.75, 18.248], [2.816, 1.169, 18.266], [0.487, 0.579, 18.257], [8.023, 4.634, 18.247], [5.692, 4.073, 18.23], [3.367, 3.506, 18.234], [1.051, 2.906, 18.227], [8.629, 6.955, 18.266], [6.305, 6.377, 18.255], [3.962, 5.817, 18.259], [1.632, 5.218, 18.217], [6.889, -0.017, 18.272], [4.565, 8.129, 18.271], [2.228, 7.55, 18.249], [7.038, 3.646, 20.264], [4.705, 3.081, 20.262], [2.379, 2.501, 20.263], [0.06, 1.912, 20.268], [7.628, 5.961, 20.282], [5.295, 5.391, 20.286], [2.964, 4.819, 20.279], [0.645, 4.231, 20.271], [8.212, 8.291, 20.275], [5.888, 7.702, 20.266], [3.558, 7.142, 20.295], [1.238, 6.548, 20.271], [6.462, 1.323, 20.257], [4.131, 0.754, 20.264], [1.81, 0.167, 20.278], [6.629, 4.979, 22.317], [4.298, 4.407, 22.321], [1.961, 3.827, 22.309], [8.373, 3.237, 22.327], [7.217, 7.288, 22.282], [4.891, 6.715, 22.322], [2.566, 6.143, 22.31], [0.241, 5.547, 22.317], [7.789, 0.91, 22.282], [5.461, 0.314, 22.234], [3.133, 8.494, 22.301], [0.816, 7.884, 22.294], [6.051, 2.656, 22.251], [3.705, 2.096, 22.282], [1.399, 1.507, 22.31]]}}, {"contact_face": "(110)", "contact_strains_percent": [2.3, -3.5], "area_angstrom2": 76.0, "formula": "Al21Ga16Ni92Sb36", "electron_barrier_eV": 0.45, "hole_barrier_eV": 0.39, "interface_energy_J_per_m2": 0.5, "k_mesh": [4, 2, 1], "largest_force_eV_per_angstrom": 0.07, "relaxation_settled": true, "thickest_mixed_layer_angstrom": 3.2, "contact_atoms": 92, "contact_atoms_over_3.6_angstrom_from_the_semiconductors": 47, "structure_from_the_learned_potential": {"lattice_angstrom": [[4.358, 4.358, 0.0], [-8.716, 8.716, 0.0], [2.775, -0.063, 39.224]], "species": ["Ni", "Ni", "Ni", "Ni", "Ni", "Ni", "Ni", "Ni", "Ni", "Ni", "Ni", "Ni", "Ni", "Ni", "Ni", "Ni", "Ni", "Ni", "Ni", "Ni", "Ni", "Ni", "Ni", "Ni", "Ni", "Ni", "Ni", "Al", "Al", "Al", "Sb", "Sb", "Al", "Sb", "Sb", "Al", "Sb", "Sb", "Sb", "Sb", "Ga", "Ga", "Ga", "Ga", "Sb", "Sb", "Sb", "Sb", "Al", "Al", "Al", "Al", "Sb", "Sb", "Sb", "Sb", "Ga", "Ga", "Ga", "Ga", "Sb", "Sb", "Sb", "Sb", "Al", "Al", "Al", "Al", "Sb", "Sb", "Sb", "Sb", "Ga", "Ga", "Ga", "Ga", "Sb", "Sb", "Sb", "Sb", "Al", "Al", "Al", "Al", "Sb", "Sb", "Sb", "Sb", "Sb", "Ga", "Ni", "Sb", "Ni", "Sb", "Ga", "Sb", "Ga", "Ni", "Al", "Ni", "Ni", "Ga", "Al", "Ni", "Ni", "Ni", "Ni", "Ni", "Al", "Al", "Ni", "Ni", "Ni", "Ni", "Ni", "Ni", "Ni", "Ni", "Ni", "Ni", "Ni", "Ni", "Ni", "Ni", "Ni", "Ni", "Ni", "Ni", "Ni", "Ni", "Ni", "Ni", "Ni", "Ni", "Ni", "Ni", "Ni", "Ni", "Ni", "Ni", "Ni", "Ni", "Ni", "Ni", "Ni", "Ni", "Ni", "Ni", "Ni", "Ni", "Ni", "Ni", "Ni", "Ni", "Ni", "Ni", "Ni", "Ni", "Ni", "Ni", "Ni", "Ni", "Ni", "Ni", "Ni"], "cartesian_positions_angstrom": [[0.115, 6.028, -15.943], [-6.65, 7.001, -15.92], [-0.304, 3.628, -15.924], [-0.747, 1.248, -15.921], [-3.812, 4.05, -15.921], [-3.346, 6.461, -15.918], [3.14, 3.177, -15.908], [-6.089, 9.441, -15.904], [-2.84, 8.919, -15.913], [-1.472, 7.418, -14.738], [1.694, 4.647, -14.733], [-1.878, 5.007, -14.721], [-7.996, 8.5, -14.708], [1.26, 2.228, -14.704], [-5.299, 5.515, -14.703], [-4.727, 7.93, -14.668], [-4.205, 10.402, -14.648], [-2.259, 2.658, -14.63], [0.042, 6.017, -13.552], [-0.193, 3.676, -13.504], [0.36, 8.346, -13.489], [-0.603, 1.315, -13.466], [-6.66, 6.973, -13.363], [-3.352, 6.356, -13.334], [3.164, 3.229, -13.319], [-2.838, 8.855, -13.307], [-6.076, 9.507, -13.306], [-4.739, 7.893, -12.208], [-5.305, 5.457, -12.154], [1.23, 2.428, -12.133], [1.773, 5.081, -12.112], [-2.072, 4.217, -12.098], [-4.203, 10.355, -12.052], [-1.411, 7.18, -11.899], [-7.947, 8.56, -11.891], [-2.161, 2.395, -10.034], [-5.171, 6.522, -9.387], [0.345, 2.23, -9.279], [-3.791, 10.785, -9.256], [-0.231, 6.592, -9.086], [-0.051, 8.812, -7.695], [-4.376, 8.659, -7.733], [0.046, -0.013, -7.758], [0.011, 4.343, -7.675], [-2.179, 8.716, -6.152], [-6.537, 8.716, -6.152], [2.179, 4.358, -6.152], [-2.179, 4.358, -6.152], [-2.179, 6.537, -4.608], [-2.179, 10.896, -4.608], [2.179, 2.179, -4.608], [2.179, 6.537, -4.608], [0.0, 6.537, -3.064], [-4.358, 6.537, -3.064], [-4.358, 10.896, -3.064], [0.0, 2.179, -3.064], [0.0, 8.716, -1.532], [-4.358, 8.716, -1.532], [0.0, 0.0, -1.532], [0.0, 4.358, -1.532], [-2.179, 8.716, 0.0], [-6.537, 8.716, 0.0], [2.179, 4.358, 0.0], [-2.179, 4.358, 0.0], [-2.179, 6.537, 1.544], [-2.179, 10.896, 1.544], [2.179, 2.179, 1.544], [2.179, 6.537, 1.544], [0.0, 6.537, 3.088], [-4.358, 6.537, 3.088], [-4.358, 10.896, 3.088], [0.0, 2.179, 3.088], [0.0, 8.716, 4.62], [-4.358, 8.716, 4.62], [0.0, 0.0, 4.62], [0.0, 4.358, 4.62], [-2.179, 8.716, 6.152], [-6.537, 8.716, 6.152], [2.179, 4.358, 6.152], [-2.179, 4.358, 6.152], [-2.198, 6.582, 7.655], [-2.288, 10.91, 7.741], [2.231, 2.175, 7.748], [2.287, 6.481, 7.68], [-4.384, 6.814, 9.161], [0.041, 1.511, 9.223], [0.037, 6.526, 9.123], [-4.402, 11.442, 9.395], [-3.593, 4.547, 10.626], [-0.757, 4.577, 10.802], [-0.238, 2.475, 11.518], [-5.294, 8.275, 11.756], [-4.796, 10.77, 11.865], [4.071, 4.559, 12.362], [1.725, 3.201, 12.448], [-0.825, 6.33, 12.997], [-3.066, 9.419, 13.155], [-7.216, 7.399, 13.329], [-4.328, 4.73, 13.294], [-6.692, 9.789, 13.382], [-3.778, 7.097, 13.435], [-1.309, 3.241, 13.514], [-4.905, 11.006, 14.541], [1.064, 7.328, 14.569], [0.701, 2.675, 14.602], [-1.826, 7.924, 14.592], [-2.436, 5.354, 14.626], [-5.77, 5.966, 14.662], [1.072, 4.984, 14.727], [-5.37, 8.306, 14.74], [0.084, 0.284, 14.782], [-3.422, 9.384, 15.772], [-1.44, 1.694, 15.845], [-0.954, 3.997, 15.874], [-6.677, 9.897, 15.92], [-3.804, 6.924, 15.901], [-7.281, 7.43, 15.925], [-4.37, 4.535, 15.941], [2.511, 3.624, 15.989], [-0.574, 6.378, 15.969], [-2.942, 3.044, 17.11], [0.526, 2.609, 17.128], [-1.958, 7.931, 17.115], [-5.81, 5.997, 17.125], [-4.793, 10.826, 17.159], [0.968, 5.013, 17.18], [-2.433, 5.433, 17.152], [-5.278, 8.399, 17.166], [0.034, 0.216, 17.179], [-6.738, 9.868, 18.378], [2.451, 3.567, 18.409], [-0.97, 4.018, 18.37], [-1.449, 1.629, 18.363], [-0.513, 6.447, 18.383], [-3.858, 6.931, 18.366], [-4.38, 4.507, 18.373], [-3.36, 9.38, 18.353], [-7.235, 7.456, 18.38], [0.499, 2.589, 19.608], [0.963, 5.001, 19.633], [-2.434, 5.463, 19.606], [-2.92, 3.052, 19.595], [-1.951, 7.904, 19.592], [-5.285, 8.415, 19.615], [-5.8, 5.987, 19.592], [-4.797, 10.834, 19.62], [0.027, 0.184, 19.622], [-0.983, 4.013, 20.844], [-0.516, 6.434, 20.836], [-3.87, 6.937, 20.829], [-4.386, 4.504, 20.825], [-3.35, 9.379, 20.835], [-6.738, 9.875, 20.844], [-7.213, 7.456, 20.841], [2.444, 3.562, 20.857], [-1.451, 1.614, 20.837], [-2.47, 5.453, 22.059], [-1.95, 7.89, 22.058], [-5.267, 8.43, 22.069], [-5.789, 5.986, 22.065], [-4.765, 10.847, 22.075], [0.498, 2.586, 22.1], [0.051, 0.184, 22.075], [0.944, 4.988, 22.084], [-2.959, 3.039, 22.058]]}, "structure_relaxed_in_r2scan": {"lattice_angstrom": [[4.358, 4.358, 0.0], [-8.716, 8.716, 0.0], [2.779, -0.067, 39.301]], "species": ["Ni", "Ni", "Ni", "Ni", "Ni", "Ni", "Ni", "Ni", "Ni", "Ni", "Ni", "Ni", "Ni", "Ni", "Ni", "Ni", "Ni", "Ni", "Ni", "Ni", "Ni", "Ni", "Ni", "Ni", "Ni", "Ni", "Ni", "Al", "Al", "Al", "Sb", "Sb", "Al", "Sb", "Sb", "Al", "Sb", "Sb", "Sb", "Sb", "Ga", "Ga", "Ga", "Ga", "Sb", "Sb", "Sb", "Sb", "Al", "Al", "Al", "Al", "Sb", "Sb", "Sb", "Sb", "Ga", "Ga", "Ga", "Ga", "Sb", "Sb", "Sb", "Sb", "Al", "Al", "Al", "Al", "Sb", "Sb", "Sb", "Sb", "Ga", "Ga", "Ga", "Ga", "Sb", "Sb", "Sb", "Sb", "Al", "Al", "Al", "Al", "Sb", "Sb", "Sb", "Sb", "Sb", "Ga", "Ni", "Sb", "Ni", "Sb", "Ga", "Sb", "Ga", "Ni", "Al", "Ni", "Ni", "Ga", "Al", "Ni", "Ni", "Ni", "Ni", "Ni", "Al", "Al", "Ni", "Ni", "Ni", "Ni", "Ni", "Ni", "Ni", "Ni", "Ni", "Ni", "Ni", "Ni", "Ni", "Ni", "Ni", "Ni", "Ni", "Ni", "Ni", "Ni", "Ni", "Ni", "Ni", "Ni", "Ni", "Ni", "Ni", "Ni", "Ni", "Ni", "Ni", "Ni", "Ni", "Ni", "Ni", "Ni", "Ni", "Ni", "Ni", "Ni", "Ni", "Ni", "Ni", "Ni", "Ni", "Ni", "Ni", "Ni", "Ni", "Ni", "Ni", "Ni", "Ni", "Ni", "Ni"], "cartesian_positions_angstrom": [[0.122, 6.04, -15.969], [-6.647, 7.011, -15.958], [-0.313, 3.628, -15.95], [-0.76, 1.241, -15.947], [-3.798, 4.072, -15.95], [-3.328, 6.479, -15.957], [3.122, 3.174, -15.937], [-6.1, 9.441, -15.937], [-2.826, 8.936, -15.948], [-1.46, 7.436, -14.769], [1.684, 4.653, -14.764], [-1.873, 5.021, -14.758], [-8.007, 8.498, -14.744], [1.244, 2.226, -14.721], [-5.288, 5.53, -14.732], [-4.721, 7.945, -14.709], [-4.207, 10.412, -14.68], [-2.252, 2.667, -14.655], [0.026, 6.04, -13.565], [-0.198, 3.688, -13.507], [0.367, 8.359, -13.503], [-0.6, 1.318, -13.475], [-6.658, 6.979, -13.381], [-3.337, 6.371, -13.332], [3.158, 3.232, -13.321], [-2.84, 8.874, -13.328], [-6.08, 9.515, -13.32], [-4.743, 7.908, -12.208], [-5.31, 5.466, -12.142], [1.226, 2.432, -12.096], [1.761, 5.081, -12.138], [-2.078, 4.25, -12.092], [-4.198, 10.372, -12.038], [-1.409, 7.212, -11.874], [-7.941, 8.564, -11.884], [-2.174, 2.388, -10.055], [-5.175, 6.504, -9.358], [0.333, 2.228, -9.282], [-3.766, 10.779, -9.237], [-0.219, 6.569, -9.05], [-0.045, 8.802, -7.679], [-4.377, 8.659, -7.719], [0.046, -0.019, -7.757], [0.014, 4.318, -7.653], [-2.179, 8.716, -6.152], [-6.537, 8.716, -6.152], [2.179, 4.358, -6.152], [-2.179, 4.358, -6.152], [-2.179, 6.537, -4.608], [-2.179, 10.896, -4.608], [2.179, 2.179, -4.608], [2.179, 6.537, -4.608], [0.0, 6.537, -3.064], [-4.358, 6.537, -3.064], [-4.358, 10.896, -3.064], [0.0, 2.179, -3.064], [0.0, 8.716, -1.532], [-4.358, 8.716, -1.532], [0.0, 0.0, -1.532], [0.0, 4.358, -1.532], [-2.179, 8.716, 0.0], [-6.537, 8.716, 0.0], [2.179, 4.358, 0.0], [-2.179, 4.358, 0.0], [-2.179, 6.537, 1.544], [-2.179, 10.896, 1.544], [2.179, 2.179, 1.544], [2.179, 6.537, 1.544], [0.0, 6.537, 3.088], [-4.358, 6.537, 3.088], [-4.358, 10.896, 3.088], [0.0, 2.179, 3.088], [0.0, 8.716, 4.62], [-4.358, 8.716, 4.62], [0.0, 0.0, 4.62], [0.0, 4.358, 4.62], [-2.179, 8.716, 6.152], [-6.537, 8.716, 6.152], [2.179, 4.358, 6.152], [-2.179, 4.358, 6.152], [-2.181, 6.58, 7.656], [-2.286, 10.905, 7.733], [2.234, 2.177, 7.736], [2.279, 6.488, 7.68], [-4.382, 6.844, 9.134], [0.05, 1.507, 9.202], [0.043, 6.529, 9.152], [-4.403, 11.456, 9.379], [-3.617, 4.57, 10.614], [-0.815, 4.579, 10.796], [-0.252, 2.473, 11.47], [-5.291, 8.289, 11.757], [-4.818, 10.801, 11.827], [3.996, 4.59, 12.398], [1.715, 3.182, 12.405], [-0.806, 6.369, 13.002], [-3.092, 9.412, 13.133], [-7.251, 7.4, 13.302], [-4.311, 4.709, 13.297], [-6.727, 9.784, 13.351], [-3.782, 7.087, 13.42], [-1.281, 3.284, 13.455], [-4.92, 10.988, 14.502], [1.131, 7.334, 14.579], [0.704, 2.666, 14.6], [-1.858, 7.922, 14.614], [-2.425, 5.372, 14.627], [-5.785, 5.962, 14.642], [1.08, 4.981, 14.674], [-5.384, 8.302, 14.703], [0.1, 0.262, 14.784], [-3.431, 9.382, 15.776], [-1.425, 1.677, 15.864], [-0.952, 3.996, 15.872], [-6.69, 9.878, 15.937], [-3.817, 6.912, 15.902], [-7.273, 7.416, 15.94], [-4.375, 4.527, 15.939], [2.508, 3.61, 15.974], [-0.55, 6.398, 15.956], [-2.926, 3.053, 17.117], [0.534, 2.602, 17.136], [-1.954, 7.923, 17.13], [-5.811, 5.985, 17.139], [-4.804, 10.816, 17.168], [0.977, 5.016, 17.174], [-2.421, 5.443, 17.158], [-5.276, 8.39, 17.171], [0.028, 0.198, 17.186], [-6.742, 9.859, 18.395], [2.449, 3.564, 18.419], [-0.963, 4.019, 18.377], [-1.442, 1.62, 18.381], [-0.498, 6.448, 18.391], [-3.85, 6.932, 18.382], [-4.366, 4.516, 18.384], [-3.364, 9.375, 18.377], [-7.238, 7.447, 18.394], [0.506, 2.592, 19.626], [0.97, 5.001, 19.647], [-2.421, 5.47, 19.628], [-2.909, 3.054, 19.611], [-1.939, 7.904, 19.614], [-5.29, 8.41, 19.635], [-5.799, 5.984, 19.617], [-4.805, 10.829, 19.646], [0.029, 0.178, 19.644], [-0.974, 4.02, 20.866], [-0.496, 6.442, 20.86], [-3.864, 6.941, 20.854], [-4.368, 4.508, 20.848], [-3.357, 9.374, 20.867], [-6.743, 9.866, 20.869], [-7.225, 7.449, 20.867], [2.448, 3.565, 20.88], [-1.443, 1.617, 20.86], [-2.451, 5.466, 22.088], [-1.934, 7.898, 22.084], [-5.279, 8.42, 22.098], [-5.79, 5.985, 22.092], [-4.78, 10.841, 22.112], [0.501, 2.585, 22.129], [0.044, 0.18, 22.108], [0.96, 4.993, 22.11], [-2.935, 3.052, 22.09]]}}, {"contact_face": "(100)", "contact_strains_percent": [-0.9, -0.9], "area_angstrom2": 95.0, "formula": "Al21Ga20Ni120Sb41", "electron_barrier_eV": 0.47, "hole_barrier_eV": 0.38, "interface_energy_J_per_m2": 0.72, "rough_electron_barriers_at_the_semiconductors_upper_and_lower_faces_from_the_field_in_its_middle_eV": [0.36, 0.57], "depth_of_the_deepest_atom_whose_bonding_differs_from_the_bulks_angstrom": 4.6, "k_mesh": [4, 4, 1], "largest_force_eV_per_angstrom": 0.056, "relaxation_settled": true, "thickest_mixed_layer_angstrom": 2.0, "contact_atoms": 120, "contact_atoms_over_3.6_angstrom_from_the_semiconductors": 66, "structure_from_the_learned_potential": {"lattice_angstrom": [[4.358, 8.716, 0.0], [-8.716, 4.358, 0.0], [-0.383, 0.583, 36.826]], "species": ["Ni", "Ni", "Ni", "Ni", "Ni", "Ni", "Ni", "Ni", "Ni", "Ni", "Ni", "Ni", "Ni", "Ni", "Ni", "Ni", "Ni", "Ni", "Ni", "Ni", "Ni", "Ni", "Ni", "Ni", "Ni", "Ni", "Ni", "Ni", "Sb", "Ni", "Sb", "Sb", "Sb", "Ni", "Al", "Sb", "Ni", "Al", "Al", "Al", "Al", "Sb", "Sb", "Sb", "Sb", "Sb", "Ga", "Ga", "Ga", "Ga", "Ga", "Sb", "Sb", "Sb", "Sb", "Sb", "Al", "Al", "Al", "Al", "Al", "Sb", "Sb", "Sb", "Sb", "Sb", "Ga", "Ga", "Ga", "Ga", "Ga", "Sb", "Sb", "Sb", "Sb", "Sb", "Al", "Al", "Al", "Al", "Al", "Sb", "Sb", "Sb", "Sb", "Sb", "Ga", "Ga", "Ga", "Ga", "Ga", "Sb", "Sb", "Sb", "Sb", "Sb", "Al", "Al", "Al", "Al", "Al", "Sb", "Sb", "Sb", "Sb", "Sb", "Ni", "Sb", "Ni", "Ni", "Ni", "Ni", "Ga", "Ga", "Ni", "Ni", "Ga", "Ga", "Ni", "Ga", "Ni", "Al", "Ni", "Ni", "Ni", "Ni", "Ni", "Ni", "Ni", "Ni", "Ni", "Ni", "Ni", "Ni", "Ni", "Ni", "Ni", "Ni", "Ni", "Ni", "Ni", "Ni", "Ni", "Ni", "Ni", "Ni", "Ni", "Ni", "Ni", "Ni", "Ni", "Ni", "Ni", "Ni", "Ni", "Ni", "Ni", "Ni", "Ni", "Ni", "Ni", "Ni", "Ni", "Ni", "Ni", "Ni", "Ni", "Ni", "Ni", "Ni", "Ni", "Ni", "Ni", "Ni", "Ni", "Ni", "Ni", "Ni", "Ni", "Ni", "Ni", "Ni", "Ni", "Ni", "Ni", "Ni", "Ni", "Ni", "Ni", "Ni", "Ni", "Ni", "Ni", "Ni", "Ni", "Ni", "Ni", "Ni", "Ni", "Ni", "Ni", "Ni"], "cartesian_positions_angstrom": [[-6.497, 5.992, -14.902], [3.227, 9.253, -14.88], [-4.284, 10.329, -14.878], [-0.012, 2.732, -14.867], [-5.416, 2.824, -14.885], [-5.406, 8.166, -14.867], [-7.582, 3.845, -14.866], [-2.092, 9.291, -14.852], [1.122, 4.891, -14.847], [2.223, 7.063, -14.85], [-4.344, 4.972, -14.849], [-3.27, 1.678, -14.85], [-2.183, 3.86, -14.833], [-3.2, 7.13, -14.838], [-1.039, 6.014, -14.827], [0.085, 8.166, -14.823], [-4.798, 11.835, -13.141], [-6.998, 7.495, -13.116], [-2.568, 10.995, -13.105], [-0.488, 4.349, -13.092], [-5.993, 9.788, -13.095], [-4.826, 6.571, -13.095], [-2.656, 5.512, -13.068], [-3.94, 3.446, -13.042], [0.602, 6.509, -13.046], [-1.554, 7.611, -13.013], [-1.824, 2.246, -13.012], [1.828, 8.65, -12.941], [0.304, 1.074, -12.899], [-6.099, 4.534, -12.872], [-0.39, 9.805, -12.833], [-3.761, 8.816, -12.754], [1.21, 4.615, -11.247], [-4.352, 5.083, -11.247], [2.498, 7.074, -11.239], [-2.083, 3.904, -11.186], [0.269, 8.001, -11.114], [-6.393, 6.267, -11.027], [-2.188, 6.724, -10.941], [-1.883, 11.816, -10.962], [-2.255, 1.118, -10.799], [-4.2, 11.052, -9.43], [0.045, 1.925, -9.299], [0.026, 10.855, -9.263], [-4.334, 6.596, -9.192], [-0.121, 6.583, -9.113], [-4.331, 4.358, -7.695], [-4.352, 8.903, -7.764], [0.011, -0.099, -7.645], [-0.014, 4.187, -7.736], [-0.032, 8.762, -7.63], [-6.537, 4.358, -6.152], [2.179, 4.358, -6.152], [2.179, 8.716, -6.152], [-2.179, 4.358, -6.152], [-2.179, 8.716, -6.152], [-2.179, 10.896, -4.608], [-6.537, 6.537, -4.608], [2.179, 6.537, -4.608], [-2.179, 2.179, -4.608], [-2.179, 6.537, -4.608], [-4.358, 2.179, -3.064], [-4.358, 6.537, -3.064], [-4.358, 10.896, -3.064], [0.0, 2.179, -3.064], [0.0, 6.537, -3.064], [-4.358, 4.358, -1.532], [-4.358, 8.716, -1.532], [0.0, 0.0, -1.532], [0.0, 4.358, -1.532], [0.0, 8.716, -1.532], [-6.537, 4.358, 0.0], [2.179, 4.358, 0.0], [2.179, 8.716, 0.0], [-2.179, 4.358, 0.0], [-2.179, 8.716, 0.0], [-2.179, 10.896, 1.544], [-6.537, 6.537, 1.544], [2.179, 6.537, 1.544], [-2.179, 2.179, 1.544], [-2.179, 6.537, 1.544], [-4.358, 2.179, 3.088], [-4.358, 6.537, 3.088], [-4.358, 10.896, 3.088], [0.0, 2.179, 3.088], [0.0, 6.537, 3.088], [-4.358, 4.358, 4.62], [-4.358, 8.716, 4.62], [0.0, 0.0, 4.62], [0.0, 4.358, 4.62], [0.0, 8.716, 4.62], [-6.537, 4.358, 6.152], [2.179, 4.358, 6.152], [2.179, 8.716, 6.152], [-2.179, 4.358, 6.152], [-2.179, 8.716, 6.152], [-2.121, 10.892, 7.708], [-6.593, 6.547, 7.656], [2.202, 6.604, 7.758], [-2.208, 2.129, 7.665], [-2.165, 6.54, 7.698], [-4.369, 6.57, 9.23], [-4.235, 11.388, 9.219], [0.019, 10.383, 9.222], [-0.118, 1.744, 9.334], [-0.014, 6.833, 9.358], [-6.422, 5.101, 9.536], [-2.83, 4.678, 11.258], [-0.211, 8.778, 11.167], [-8.043, 4.386, 11.238], [0.753, 5.608, 11.444], [-1.479, 1.23, 11.467], [-2.583, 9.513, 11.428], [-0.267, 3.413, 11.47], [-3.682, 2.364, 11.466], [-3.895, 7.476, 11.472], [-5.796, 3.521, 11.436], [-5.817, 8.875, 11.46], [-1.48, 6.736, 11.481], [1.975, 7.727, 11.521], [-4.637, 10.845, 11.535], [-6.493, 6.322, 11.557], [-0.922, 10.372, 13.133], [1.325, 3.858, 13.164], [1.286, 9.381, 13.189], [0.233, 1.692, 13.171], [0.205, 7.212, 13.22], [-3.051, 11.463, 13.2], [3.534, 8.258, 13.227], [-1.986, 8.202, 13.276], [-1.988, 2.842, 13.206], [-3.103, 6.08, 13.317], [-0.89, 5.021, 13.202], [-4.206, 3.902, 13.288], [2.383, 6.065, 13.279], [-4.17, 9.248, 13.297], [-6.376, 4.903, 13.351], [-5.273, 7.098, 13.376], [-0.347, 3.348, 14.945], [-6.931, 6.601, 15.011], [-4.72, 5.481, 15.041], [-2.512, 4.423, 14.994], [-1.433, 1.176, 14.957], [-7.992, 4.402, 15.017], [-5.801, 3.271, 15.008], [-3.619, 2.244, 14.976], [1.842, 7.723, 14.969], [-4.699, 10.951, 14.985], [-2.517, 9.859, 14.989], [-0.336, 8.799, 14.971], [0.741, 5.523, 14.967], [-5.82, 8.776, 15.028], [-3.608, 7.687, 15.052], [-1.418, 6.601, 15.016], [0.174, 1.702, 16.734], [-6.358, 4.951, 16.743], [-4.161, 3.862, 16.741], [-1.982, 2.791, 16.726], [3.455, 8.234, 16.733], [-3.077, 11.488, 16.747], [-0.885, 10.402, 16.745], [1.294, 9.332, 16.727], [2.372, 6.061, 16.73], [-4.163, 9.325, 16.747], [-1.967, 8.236, 16.747], [0.21, 7.151, 16.73], [1.267, 3.881, 16.738], [-5.266, 7.14, 16.746], [-3.065, 6.046, 16.748], [-0.887, 4.964, 16.734], [-7.992, 4.417, 18.478], [-5.797, 3.329, 18.479], [-3.617, 2.242, 18.481], [-1.452, 1.15, 18.484], [-4.708, 10.952, 18.482], [-2.516, 9.862, 18.483], [-0.338, 8.771, 18.482], [1.832, 7.681, 18.48], [-5.8, 8.776, 18.477], [-3.607, 7.687, 18.478], [-1.429, 6.598, 18.483], [0.739, 5.506, 18.481], [-6.902, 6.6, 18.474], [-4.707, 5.514, 18.471], [-2.53, 4.423, 18.482], [-0.365, 3.332, 18.481], [-3.062, 11.5, 20.215], [-0.884, 10.417, 20.222], [1.269, 9.309, 20.22], [3.46, 8.216, 20.228], [-4.142, 9.315, 20.21], [-1.958, 8.233, 20.237], [0.206, 7.124, 20.237], [2.38, 6.031, 20.227], [-5.24, 7.152, 20.21], [-3.066, 6.068, 20.234], [-0.908, 4.964, 20.235], [1.271, 3.866, 20.22], [-6.351, 4.979, 20.195], [-4.169, 3.9, 20.223], [-2.011, 2.792, 20.229], [0.168, 1.692, 20.216]]}, "structure_relaxed_in_r2scan": {"lattice_angstrom": [[4.358, 8.716, 0.0], [-8.716, 4.358, 0.0], [-0.38, 0.585, 36.907]], "species": ["Ni", "Ni", "Ni", "Ni", "Ni", "Ni", "Ni", "Ni", "Ni", "Ni", "Ni", "Ni", "Ni", "Ni", "Ni", "Ni", "Ni", "Ni", "Ni", "Ni", "Ni", "Ni", "Ni", "Ni", "Ni", "Ni", "Ni", "Ni", "Sb", "Ni", "Sb", "Sb", "Sb", "Ni", "Al", "Sb", "Ni", "Al", "Al", "Al", "Al", "Sb", "Sb", "Sb", "Sb", "Sb", "Ga", "Ga", "Ga", "Ga", "Ga", "Sb", "Sb", "Sb", "Sb", "Sb", "Al", "Al", "Al", "Al", "Al", "Sb", "Sb", "Sb", "Sb", "Sb", "Ga", "Ga", "Ga", "Ga", "Ga", "Sb", "Sb", "Sb", "Sb", "Sb", "Al", "Al", "Al", "Al", "Al", "Sb", "Sb", "Sb", "Sb", "Sb", "Ga", "Ga", "Ga", "Ga", "Ga", "Sb", "Sb", "Sb", "Sb", "Sb", "Al", "Al", "Al", "Al", "Al", "Sb", "Sb", "Sb", "Sb", "Sb", "Ni", "Sb", "Ni", "Ni", "Ni", "Ni", "Ga", "Ga", "Ni", "Ni", "Ga", "Ga", "Ni", "Ga", "Ni", "Al", "Ni", "Ni", "Ni", "Ni", "Ni", "Ni", "Ni", "Ni", "Ni", "Ni", "Ni", "Ni", "Ni", "Ni", "Ni", "Ni", "Ni", "Ni", "Ni", "Ni", "Ni", "Ni", "Ni", "Ni", "Ni", "Ni", "Ni", "Ni", "Ni", "Ni", "Ni", "Ni", "Ni", "Ni", "Ni", "Ni", "Ni", "Ni", "Ni", "Ni", "Ni", "Ni", "Ni", "Ni", "Ni", "Ni", "Ni", "Ni", "Ni", "Ni", "Ni", "Ni", "Ni", "Ni", "Ni", "Ni", "Ni", "Ni", "Ni", "Ni", "Ni", "Ni", "Ni", "Ni", "Ni", "Ni", "Ni", "Ni", "Ni", "Ni", "Ni", "Ni", "Ni", "Ni", "Ni", "Ni", "Ni", "Ni", "Ni", "Ni"], "cartesian_positions_angstrom": [[-6.511, 5.99, -14.922], [3.238, 9.263, -14.904], [-4.3, 10.331, -14.901], [-0.016, 2.74, -14.895], [-5.422, 2.812, -14.902], [-5.422, 8.166, -14.89], [-7.588, 3.831, -14.892], [-2.109, 9.286, -14.879], [1.118, 4.907, -14.864], [2.227, 7.069, -14.878], [-4.352, 4.963, -14.876], [-3.263, 1.687, -14.868], [-2.179, 3.864, -14.858], [-3.212, 7.123, -14.864], [-1.041, 6.017, -14.852], [0.083, 8.169, -14.852], [-4.814, 11.838, -13.16], [-7.025, 7.508, -13.129], [-2.597, 10.994, -13.095], [-0.491, 4.379, -13.1], [-5.98, 9.788, -13.089], [-4.862, 6.558, -13.125], [-2.68, 5.533, -13.088], [-3.908, 3.434, -13.069], [0.617, 6.526, -13.077], [-1.535, 7.602, -13.009], [-1.794, 2.25, -13.023], [1.83, 8.664, -12.965], [0.329, 1.057, -12.884], [-6.078, 4.506, -12.908], [-0.404, 9.815, -12.836], [-3.748, 8.794, -12.749], [1.228, 4.614, -11.235], [-4.388, 5.077, -11.246], [2.5, 7.085, -11.217], [-2.118, 3.927, -11.193], [0.291, 8.046, -11.11], [-6.428, 6.254, -11.004], [-2.207, 6.74, -10.929], [-1.869, 11.811, -10.951], [-2.246, 1.142, -10.786], [-4.188, 11.048, -9.41], [0.048, 1.92, -9.279], [0.025, 10.852, -9.24], [-4.333, 6.601, -9.185], [-0.162, 6.572, -9.111], [-4.328, 4.36, -7.691], [-4.353, 8.905, -7.748], [0.014, -0.106, -7.624], [-0.013, 4.185, -7.73], [-0.028, 8.757, -7.622], [-6.537, 4.358, -6.152], [2.179, 4.358, -6.152], [2.179, 8.716, -6.152], [-2.179, 4.358, -6.152], [-2.179, 8.716, -6.152], [-2.179, 10.896, -4.608], [-6.537, 6.537, -4.608], [2.179, 6.537, -4.608], [-2.179, 2.179, -4.608], [-2.179, 6.537, -4.608], [-4.358, 2.179, -3.064], [-4.358, 6.537, -3.064], [-4.358, 10.896, -3.064], [0.0, 2.179, -3.064], [0.0, 6.537, -3.064], [-4.358, 4.358, -1.532], [-4.358, 8.716, -1.532], [0.0, 0.0, -1.532], [0.0, 4.358, -1.532], [0.0, 8.716, -1.532], [-6.537, 4.358, 0.0], [2.179, 4.358, 0.0], [2.179, 8.716, 0.0], [-2.179, 4.358, 0.0], [-2.179, 8.716, 0.0], [-2.179, 10.896, 1.544], [-6.537, 6.537, 1.544], [2.179, 6.537, 1.544], [-2.179, 2.179, 1.544], [-2.179, 6.537, 1.544], [-4.358, 2.179, 3.088], [-4.358, 6.537, 3.088], [-4.358, 10.896, 3.088], [0.0, 2.179, 3.088], [0.0, 6.537, 3.088], [-4.358, 4.358, 4.62], [-4.358, 8.716, 4.62], [0.0, 0.0, 4.62], [0.0, 4.358, 4.62], [0.0, 8.716, 4.62], [-6.537, 4.358, 6.152], [2.179, 4.358, 6.152], [2.179, 8.716, 6.152], [-2.179, 4.358, 6.152], [-2.179, 8.716, 6.152], [-2.121, 10.893, 7.704], [-6.611, 6.553, 7.656], [2.199, 6.61, 7.764], [-2.214, 2.13, 7.661], [-2.172, 6.535, 7.7], [-4.397, 6.525, 9.207], [-4.23, 11.444, 9.195], [0.016, 10.373, 9.207], [-0.118, 1.718, 9.311], [-0.022, 6.862, 9.346], [-6.473, 5.056, 9.519], [-2.843, 4.691, 11.207], [-0.208, 8.777, 11.146], [-8.036, 4.382, 11.293], [0.755, 5.591, 11.412], [-1.483, 1.236, 11.476], [-2.589, 9.493, 11.388], [-0.273, 3.416, 11.437], [-3.679, 2.368, 11.465], [-3.892, 7.471, 11.446], [-5.789, 3.521, 11.399], [-5.81, 8.871, 11.42], [-1.472, 6.73, 11.507], [1.984, 7.718, 11.481], [-4.624, 10.845, 11.509], [-6.482, 6.326, 11.495], [-0.922, 10.378, 13.164], [1.319, 3.855, 13.168], [1.29, 9.382, 13.201], [0.222, 1.683, 13.186], [0.212, 7.202, 13.216], [-3.054, 11.47, 13.221], [3.523, 8.245, 13.241], [-1.981, 8.204, 13.285], [-1.994, 2.843, 13.22], [-3.098, 6.075, 13.31], [-0.884, 5.016, 13.227], [-4.201, 3.912, 13.279], [2.388, 6.061, 13.275], [-4.166, 9.252, 13.304], [-6.366, 4.921, 13.332], [-5.272, 7.098, 13.363], [-0.347, 3.346, 14.958], [-6.923, 6.6, 15.017], [-4.713, 5.488, 15.035], [-2.515, 4.424, 15.004], [-1.434, 1.168, 14.968], [-7.986, 4.405, 15.017], [-5.8, 3.289, 15.015], [-3.62, 2.245, 14.982], [1.832, 7.72, 14.975], [-4.708, 10.95, 14.989], [-2.513, 9.863, 14.994], [-0.335, 8.788, 14.973], [0.749, 5.526, 14.972], [-5.814, 8.769, 15.032], [-3.607, 7.686, 15.045], [-1.42, 6.6, 15.018], [0.178, 1.694, 16.745], [-6.352, 4.954, 16.753], [-4.158, 3.865, 16.752], [-1.982, 2.789, 16.744], [3.457, 8.237, 16.748], [-3.079, 11.494, 16.76], [-0.888, 10.403, 16.753], [1.291, 9.328, 16.735], [2.373, 6.061, 16.74], [-4.162, 9.322, 16.759], [-1.975, 8.233, 16.761], [0.202, 7.152, 16.745], [1.276, 3.878, 16.752], [-5.256, 7.143, 16.764], [-3.065, 6.05, 16.76], [-0.888, 4.966, 16.747], [-7.988, 4.417, 18.524], [-5.793, 3.331, 18.516], [-3.614, 2.239, 18.518], [-1.449, 1.151, 18.526], [-4.712, 10.957, 18.512], [-2.521, 9.864, 18.518], [-0.344, 8.776, 18.517], [1.827, 7.687, 18.511], [-5.803, 8.778, 18.524], [-3.609, 7.685, 18.525], [-1.431, 6.597, 18.522], [0.74, 5.51, 18.512], [-6.895, 6.595, 18.512], [-4.705, 5.511, 18.507], [-2.532, 4.421, 18.519], [-0.357, 3.332, 18.51], [-3.064, 11.494, 20.269], [-0.881, 10.421, 20.275], [1.267, 9.312, 20.277], [3.456, 8.222, 20.278], [-4.154, 9.318, 20.264], [-1.962, 8.231, 20.295], [0.21, 7.126, 20.282], [2.38, 6.04, 20.276], [-5.244, 7.147, 20.264], [-3.067, 6.062, 20.285], [-0.91, 4.974, 20.282], [1.265, 3.871, 20.276], [-6.348, 4.97, 20.25], [-4.168, 3.899, 20.279], [-2.001, 2.794, 20.278], [0.178, 1.694, 20.273]]}}], "notes_on_the_results": {"notes": ["in all of its cells the two crystals have mixed, so the interface isn't abrupt: the barrier there is that of the mixed layer found, and not of the contact's own crystal and face, and the interface energy includes the heat of that reaction, as far as this thin cell and short search let it go", "the search could add or remove atoms at the chemical potentials given, as if from a reservoir, and the interface energy includes what that gained; had the two crystals been their only source, with pure elements left over or the alloy's proportions shifted, the same cells would give 0.57 J/m², or less if those elements reacted in turn", "along (001) this ordered alloy is a stack of pure planes, and the search tried only three of each face's four endings, so which parent compound's layer meets the contact, and a surplus of up to a plane, may come from that limit or from only a slight preference", "the learned potential has no spin; in r²SCAN the moments were started parallel, and some may have turned over; no other start was tried, though another order may lie lower, and the real crystal may be antiferromagnetic or nonmagnetic"]}, "run_times": ["structure search with the learned potential PET-MAD, 5 runs (153 to 202 atoms): 943 to 1,309 s each on 16 vCPUs (AMD EPYC).", "r²SCAN relaxation in our DFT code, 3 runs (165 to 176 atoms): 549 to 745 s each on 16 vCPUs (AMD EPYC).", "r²SCAN single point in our DFT code (176 atoms): 10,946 s on 60 vCPUs (Intel Xeon).", "r²SCAN single point in our DFT code, 3 runs (165 to 202 atoms): 277 to 1,320 s each on 60 vCPUs (AMD EPYC, Intel Xeon).", "r²SCAN relaxation in our DFT code (202 atoms): 437 s on 60 vCPUs (AMD EPYC).", "r²SCAN relaxation of the bulk contact, strained and unstrained, in our DFT code, 4 runs (1 atoms): 37 to 126 s each on 4 vCPUs (AMD EPYC, Intel Xeon)."]}